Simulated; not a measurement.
{"formula": "La2NpN4", "space_group": "Pbam", "property": "effective masses", "method": {"name": "r²SCAN without spin–orbit coupling or phonons, as the bare bands' conductivity masses, averaged over each edge's carriers at 300 K", "program": "The DFT code and BoltzTraP2 26.3.1"}, "notes": ["A carrier's mass is the harmonic mean over directions.", "The distance to the next band is the least at one k-point, among the states within 0.1 eV of the edge.", "The moments are held in their order, which a real crystal may have lost at 300 K. Another order, even of nearly the same energy, can halve or double a heavy mass.", "Values are capped at 50 mₑ. A heavier mass is only rough, and the interpolation's noise can make it far too light.", "In reality an actinide's 5f bands are much changed by spin–orbit coupling and by correlation, which are left out, so the figures for any edge that is made of them are only a rough guide.", "The remaining notes are on the crystal's structure and ground state.", "A partly filled 5f shell has several states in r²SCAN, and a calculation can end in one that is up to 0.1 eV per atom above the lowest, with another gap and another ranking of the magnetic orders.", "The ground state's moments on neptunium are the spins alone, without the orbital moments that spin–orbit coupling brings. The real moments on neptunium, and their order, may be quite different, or they may vanish.", "r²SCAN puts the filled 5f levels of neptunium too high and the empty ones too low, so the real gap may be much wider than r²SCAN's.", "With spin–orbit coupling a gap in r²SCAN is usually too narrow, so it needn't be nearer the real one than the gap without.", "r²SCAN can choose the wrong magnetic order, or give one to a crystal that really has none."], "caution": "Some of these results are doubtful; see the notes after them.", "values": {"electron_mass_mₑ": 1.3, "electron_masses_by_direction_mₑ": {"along c": 0.84, "along a": 1.0, "along b": 8.5}, "electron_density_of_states_mass_mₑ": 2.8, "effective_density_of_conduction_states_at_300_K_per_cm3": 1.2e+20, "distance_to_the_next_conduction_band_of_its_spin_eV": 0.0, "hole_mass_mₑ": 15, "hole_masses_by_direction_mₑ": {"along a": 8.9, "along b": 12, "along c": "over 50"}, "hole_density_of_states_mass_mₑ": 11, "effective_density_of_valence_states_at_300_K_per_cm3": 9.2e+20, "distance_to_the_next_valence_band_of_its_spin_eV": 0.0}, "structure": {"cell": {"a": 6.108, "b": 10.164, "c": 3.614}, "sites": [["La", "4g", 0.0653, 0.3229, 0], ["Np", "2b", 0, 0, 0.5], ["N", "4g", 0.2193, 0.0461, 0], ["N", "4h", 0.1335, 0.8181, 0.5]], "relaxed_in": "r²SCAN", "starting_structure": "a calculated one from the Alexandria database"}, "ground_state": {"method": "r²SCAN", "program": "dft", "energy_above_hull_meV_per_atom": 0, "magnetic_order": "antiferromagnetic"}, "notes_on_the_results": {"notes": ["Two bands of one spin meet at the conduction bottom, to within 5 meV.", "Holes: 8.95 mₑ along a, 12.0 along b and 290 along c, with a harmonic mean of 15.1. Their density-of-states mass, with all bands and valleys, is 11.1 mₑ. At the edge's own wavevector, the next band of its spin lies 0.10 eV lower. Among the states within 0.1 eV of the edge, that vertical distance falls to zero.", "The gap of these bands, 1.09 eV, is well under HSE06's, 2.06, so their edges may be other states than the real ones, or have other shapes.", "The magnetic cell is twice as large as the crystal's primitive cell. That folds the bands, so the next band can be the same one, brought from another wavevector."], "on_the_method": {"known_error": "We have no test on magnets or on bands as narrow as its holes', whose masses depend strongly on the functional, and whose real carriers often hop as small polarons."}}, "run_times": {"this_property": ["r²SCAN single point with band energies, 6 runs (28 atoms, 90 k-points, spin-polarised): from 29 s (bands at 30 k-points) to 4.0 min (bands at 320 k-points) on 16 vCPUs, summing to 12 min.", "BoltzTraP2, band interpolation and Boltzmann transport (28 atoms, 24 bands, 396 irreducible k-points): 20 s on 4 vCPUs (AMD EPYC).", "Together these used 3.2 vCPU-hours."]}}